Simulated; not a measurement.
{"formula": "V3SeCl7", "space_group": "Cm", "property": "band gap", "method": {"name": "HSE06, without phonons or spin–orbit coupling", "program": "dft", "known_error": "In our tests on 44 magnetic insulators of 3d metals, HSE06 missed the measured gap, mostly an edge of absorption, by 0.7 eV on average, and was usually too wide."}, "notes": ["Whether the gap is direct is judged in the zone of the magnetic cell, which is twice as large as the crystal's primitive cell and folds its bands.", "HSE06 can hold up moments and open a false gap in a compound that is really a metal, as many with one d electron or a mixed valence are.", "The remaining notes are on the crystal's structure and ground state.", "r²SCAN+U+rVV10 can choose the wrong magnetic order, or give one to a crystal that really has none.", "With a U, an order of the d orbitals can distort a crystal far more than it really does."], "values": {"band_gap_eV": 2.29, "gap_type": "direct", "least_direct_gap_eV": 2.29, "sizes_of_the_largest_moments_within_atomic_spheres_μB": {"V": 1.75}}, "structure": {"cell": {"a": 12.26, "b": 6.966, "c": 5.841, "beta": 90.58}, "sites": [["V", "2a", 0, 0, 0], ["V", "4b", 0.2449, 0.2412, 0.9955], ["Se", "2a", 0.1635, 0, 0.737], ["Cl", "2a", 0.324, 0, 0.2339], ["Cl", "2a", 0.6675, 0, 0.7797], ["Cl", "2a", 0.8299, 0, 0.2408], ["Cl", "4b", 0.0829, 0.2408, 0.2287], ["Cl", "4b", 0.411, 0.2591, 0.7809]], "relaxed_in": "r²SCAN+U+rVV10 (U = 1 eV on V)", "starting_structure": "a calculated one, made by putting other elements into a structure from the Materials Project or the Crystallography Open Database and relaxing it with the learned potential PET-OMat"}, "ground_state": {"method": "r²SCAN+U+rVV10", "program": "dft", "energy_above_hull_meV_per_atom": 63, "band_gap_eV": 1.08, "magnetic_order": "antiferromagnetic"}, "notes_on_the_results": {"notes": ["The remaining notes are on the crystal's structure and ground state.", "The crystal's relaxation began in space group P3m1 with 11 atoms in the primitive cell, and didn't keep that symmetry."]}, "run_times": {"this_property": ["HSE06 single point with band energies (22 atoms, 18 k-points, bands at 6 k-points, spin-polarised): 2.0 min on 16 vCPUs (Intel Xeon)."]}}